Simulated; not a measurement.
{"formula": "K3Co(NO2)6", "space_group": "Fm-3", "property": "Bader charges", "method": {"name": "r²SCAN+U (U = 2.3 eV on Co), with Bader's analysis of the density", "program": "our DFT code", "known_error": "In our tests on over 100 crystals, our DFT code's and VASP's mean charges of an element differed by 0.01 e in the median, and by about 0.3 e at most, in perchlorates, where our DFT code's match a calculation with all the electrons."}, "notes": ["A Bader charge is not an oxidation state: in a salt it's usually smaller, and in an alloy it also counts how the atoms share the space.", "Our own script averages the atoms' charges, and gives any maximum of the density on a bond between two like atoms of a non-metal or metalloid to those atoms.", "The remaining notes are on the crystal's structure and ground state.", "In a compound of low-spin Fe, Co or Ni without moments, the gap in r²SCAN+U can be too wide as well as too narrow."], "structure": {"cell": {"a": 10.446}, "sites": [["K", "4a", 0, 0, 0], ["K", "8c", 0.25, 0.25, 0.25], ["Co", "4b", 0.5, 0.5, 0.5], ["N", "24e", 0.3139, 0, 0], ["O", "48h", 0, 0.1024, 0.2547]], "relaxed_in": "r²SCAN+U (U = 2.3 eV on Co)", "starting_structure": "a calculated one from the Materials Project"}, "values": {"mean_charges_e": {"K": 0.9, "Co": 1.24, "N": 0.48, "O": -0.57}, "mean_basin_volumes_Å3": {"K": 19.3, "Co": 7.8, "N": 6.8, "O": 14.9}}, "ground_state": {"method": "r²SCAN+U", "program": "our DFT code", "energy_above_hull_meV_per_atom": 97, "magnetic_order": "none"}, "run_times": {"this_property": ["Our DFT code, r²SCAN+U single point with Bader charges (22 atoms, 5×5×5 k-mesh): 26 s on 4 vCPUs (AMD EPYC)."]}}